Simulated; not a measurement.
{"formula": "Ac3CuGa2O9", "space_group": "P-3m1", "property": "relaxed structure and formation energy", "method": {"name": "r²SCAN", "program": "dft", "known_error": "On oxides and halides in our tests, it missed measured formation enthalpies by 0.07 eV per atom and volumes by 1% on average."}, "notes": ["A learned potential took the relaxation's first steps, and DFT finished it. No distortion of lower symmetry was looked for, except any that an order of spins or orbitals brings, so the crystal may be unstable against one.", "The values with spin–orbit coupling rest on a further run, with no atom moved and the spins started along c. All the others leave it out.", "The hull is built from a list of measured and predicted phases of these elements, in the same method. Most of those were relaxed by a learned potential and then loosely by DFT, which in a few left the potential's cell as it was.", "In our tests the cohesive energies of 22 transition metals missed by 0.4 eV per atom on average, and a compound carries its elements' errors in proportion.", "A label such as Ac1 counts that element's sites, in the structure's order.", "The formation energy is relative to fcc Cu, α-Ga, fcc Ac and O₂ molecules.", "Our list of phases has no other structure of this formula, so none was compared.", "Actinium has no stable isotope, so this crystal is radioactive.", "Its gap is called direct or indirect in the zone of the magnetic cell, which is twice as large as the crystal's primitive cell and folds its bands.", "r²SCAN can choose the wrong magnetic order, or give one to a crystal that really has none."], "caution": "Some of these results are doubtful; see the notes after them.", "structure": {"cell": {"a": 5.569, "c": 6.824}, "sites": [["Cu", "1a", 0, 0, 0], ["Ga", "2d", "1/3", "2/3", 0.3362], ["Ac", "1b", 0, 0, 0.5], ["Ac", "2d", "1/3", "2/3", 0.8385], ["O", "3f", 0.5, 0, 0.5], ["O", "6i", 0.1675, 0.8325, 0.1672]], "relaxed_in": "r²SCAN", "before_relaxation": {"source": "a calculated one from the Alexandria database", "space_group": "P-3m1", "cell": {"a": 5.614, "c": 6.897}, "sites": [["Cu", "1a", 0, 0, 0], ["Ga", "2d", "1/3", "2/3", 0.3379], ["Ac", "1b", 0, 0, 0.5], ["Ac", "2d", "1/3", "2/3", 0.8411], ["O", "3f", 0.5, 0, 0.5], ["O", "6i", 0.1685, 0.8315, 0.1662]]}}, "values": {"formation_energy_eV_per_atom": -2.708, "energy_above_hull_meV_per_atom": 26, "cohesive_energy_eV_per_atom": 5.76, "band_gap_eV": 0.63, "gap_is_direct": false, "least_direct_gap_eV": 0.96, "density_g_per_cm3": 9.31, "volume_Å3_per_atom": 12.22, "magnetic_order": "antiferromagnetic", "kind_of_order_is_decided_in_this_method": true, "net_moment_μB_per_formula_unit": 0.0, "formation_energy_with_spin_orbit_eV_per_atom": -2.703, "band_gap_with_spin_orbit_eV": 0.62, "dimensions_of_bonding": 3, "is_polar": false, "nearest_neighbours_Å": {"Ga–O": 1.96, "Cu–O": 1.98, "Ac–O": 2.75}, "neighbours": {"Cu": "6 O at 1.98 Å [CuO₆ octahedron]", "Ga": "6 O (3 at 1.96 and 3 at 1.97 Å) [GaO₆ octahedron]", "Ac1": "12 O (6 at 2.78 and 6 at 2.79 Å) [AcO₁₂ cuboctahedron]", "Ac2": "12 O (3 at 2.75, 6 at 2.79 and 3 at 2.81 Å) [AcO₁₂ cuboctahedron]", "O1": "2 Ga at 1.96 Å (180° apart) and 4 Ac (2 at 2.78 and 2 at 2.81 Å)", "O2": "1 Ga at 1.97 Å, 1 Cu at 1.98 Å (Ga–O–Cu 179°) and 4 Ac (1 at 2.75 and 3 at 2.79 Å)"}, "shortest_distances_of_other_pairs_Å": {"Ga–Ac": 3.4, "Cu–Ac": 3.4, "Ac–Ac": 3.9, "Ga–Ga": 3.92, "Cu–Ga": 3.95}, "lowest_mixture_of_other_formulas": [{"formula": "AcGaO3", "space_group": "Pm-3m", "share_of_atoms": 0.667, "formation_energy_eV_per_atom": -2.963, "structure_is_from": "the Materials Project"}, {"formula": "AcCuO3", "space_group": "Pm-3m", "share_of_atoms": 0.333, "formation_energy_eV_per_atom": -2.277, "structure_is_from": "the Materials Project"}], "energy_above_that_mixture_meV_per_atom": 26}, "notes_on_the_results": {"notes": ["Through its 6 O, Cu shares faces with 8 Ac, and corners with 6 Ga. Through its 6 O, Ga shares faces with 8 Ac, and corners with 3 Cu and 3 Ga (Ga–O–Ga 180°). Through its 12 O, Ac1 shares faces with 2 Cu, 6 Ga and 6 Ac, and corners with 12 Ac. Through its 12 O, Ac2 shares faces with 3 Cu, 5 Ga and 6 Ac, and corners with 12 Ac.", "A non-collinear magnetic order, of which none was calculated, is likely to be lower.", "Without a U, the gap in r²SCAN of a compound with moments on an open d shell can be several times too narrow."]}, "run_times": {"relaxation_and_ground_state": ["The learned potential PET-MAD, first guess at the structure, which DFT may not use (15 atoms): 9 s on 4 vCPUs (AMD EPYC).", "r²SCAN single point, 4 runs (15 atoms): from 14 s (100 k-points, light settings) to 63 s (100 k-points, spin-polarised, light settings) on 4 vCPUs (Intel Xeon), summing to 2.8 min.", "r²SCAN single point, 5 runs (spin-polarised): from 15 s (30 atoms, 72 k-points, light settings) to 81 s (30 atoms, 120 k-points) on 16 vCPUs, summing to 3.3 min.", "r²SCAN relaxation, 2 runs (spin-polarised): 2.1 min (15 atoms, 135 k-points, 8 steps) and 3.1 min (30 atoms, 48 k-points, 6 steps) on 16 vCPUs (Intel Xeon).", "r²SCAN single point with band energies, 4 runs (30 atoms, spin-polarised): from 31 s (120 k-points, bands at 10 k-points) to 2.0 min (120 k-points, bands at 120 k-points) on 16 vCPUs, summing to 4.8 min.", "r²SCAN+SOC single point with band energies (30 atoms, 36 k-points, bands at 14 k-points): 14 min on 16 vCPUs (Intel Xeon).", "Together these used 7.4 vCPU-hours."]}}